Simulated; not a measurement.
{"formula": "K3Pa2UN6", "space_group": "C2/m", "property": "effective masses", "method": {"name": "r²SCAN without spin–orbit coupling or phonons, as the bare bands' conductivity masses, averaged over each edge's carriers at 300 K", "program": "The DFT code and BoltzTraP2 26.3.1"}, "notes": ["A carrier's mass is the harmonic mean over directions.", "The distance to the next band is the least at one k-point, among the states within 0.1 eV of the edge.", "The moments are held in their order, which a real crystal may have lost at 300 K. Another order, even of nearly the same energy, can halve or double a heavy mass.", "Values are capped at 50 mₑ. A heavier mass is only rough, and the interpolation's noise can make it far too light.", "In reality an actinide's 5f bands are much changed by spin–orbit coupling and by correlation, which are left out, so the figures for any edge that is made of them are only a rough guide.", "The remaining notes are on the crystal's structure and ground state.", "Few compounds of Pa have been made, so a missing competing phase is likelier than usual.", "A partly filled 5f shell has several states in r²SCAN, and a calculation can end in one that is up to 0.1 eV per atom above the lowest, with another gap and another ranking of the magnetic orders. In our tests against measurement, r²SCAN bound U₂N₃ too strongly, by 0.12 to 0.15 eV per atom, though it had UN's formation energy right.", "The ground state's moments on uranium are the spins alone, without the orbital moments that spin–orbit coupling brings. The real moments on uranium, and their order, may be quite different, or they may vanish.", "r²SCAN puts the filled 5f levels of uranium too high and the empty ones too low, so the real gap may be much wider than r²SCAN's.", "With spin–orbit coupling a gap in r²SCAN is usually too narrow, so it needn't be nearer the real one than the gap without.", "r²SCAN can choose the wrong magnetic order, or give one to a crystal that really has none."], "caution": "Some of these results are doubtful; see the notes after them.", "structure": {"cell": {"a": 6.201, "b": 10.741, "c": 6.705, "beta": 107.95}, "sites": [["K", "2a", 0, 0, 0], ["K", "4g", 0, 0.335, 0], ["Pa", "4h", 0, 0.1667, 0.5], ["U", "2d", 0, 0.5, 0.5], ["N", "4i", 0.2234, 0, 0.6606], ["N", "8j", 0.2187, 0.3349, 0.6609]], "relaxed_in": "r²SCAN", "starting_structure": "a calculated one from the Alexandria database"}, "values": {"electron_mass_mₑ": 9.1, "electron_masses_by_direction_mₑ": {"along b": 6.5, "along a": 6.5, "normal to the ab plane": 44}, "electron_density_of_states_mass_mₑ": 11, "effective_density_of_conduction_states_at_300_K_per_cm3": 9.7e+20, "distance_to_the_next_conduction_band_of_its_spin_eV": 0.0, "hole_mass_mₑ": "over 50", "hole_masses_by_direction_mₑ": {"along b": "over 50", "along a": "over 50", "normal to the ab plane": "over 50"}, "hole_density_of_states_mass_mₑ": 23, "effective_density_of_valence_states_at_300_K_per_cm3": 2.8e+21, "distance_to_the_next_valence_band_of_its_spin_eV": 1.13}, "ground_state": {"method": "r²SCAN", "program": "dft", "energy_above_hull_meV_per_atom": 0, "magnetic_order": "antiferromagnetic", "kind_of_order_is_decided_in_this_method": false}, "notes_on_the_results": {"notes": ["Two bands of one spin meet at the conduction bottom, to within 5 meV.", "Holes: 59 mₑ along b, 61 along a and 3600 normal to the ab plane, with a harmonic mean of 89. Their density-of-states mass, with all bands and valleys, is 23.0 mₑ. At the edge's own wavevector, the next band of its spin lies 1.19 eV lower. Among the states within 0.1 eV of the edge, that vertical distance falls to about 1.13 eV.", "The gap of these bands, 1.22 eV, is well under HSE06's, 3.00, so their edges may be other states than the real ones, or have other shapes.", "The magnetic cell is twice as large as the crystal's primitive cell. That folds the bands, so the next band can be the same one, brought from another wavevector.", "The remaining notes are on the crystal's structure and ground state.", "The magnetic order is undecided, since the lowest states are too close to rank with confidence.", "The gap depends on the order: in r²SCAN and on the same k-points, another state, with a net moment of 1.0 μB per formula unit, has a gap that is 0.11 eV narrower."], "on_the_method": {"known_error": "We have no test on magnets or on bands as narrow as its electrons' and holes', whose masses depend strongly on the functional, and whose real carriers often hop as small polarons."}}, "run_times": {"this_property": ["r²SCAN single point with band energies, 5 runs (24 atoms, 96 k-points, spin-polarised): from 62 s (bands at 44 k-points) to 3.0 min (bands at 283 k-points) on 16 vCPUs, summing to 8.4 min.", "BoltzTraP2, band interpolation and Boltzmann transport (24 atoms, 22 bands, 287 irreducible k-points): 6 s on 4 vCPUs (AMD EPYC).", "Together these used 2.3 vCPU-hours."]}}